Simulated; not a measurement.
{"formula": "La3Se4", "space_group": "I-43d", "property": "relaxed structure and ground state", "method": {"name": "B3LYP", "program": "dft", "in_general": "The crystal is relaxed with density functional theory in a plane-wave PAW code, using B3LYP, a hybrid functional that was fitted to molecules, with a fifth of exact exchange, with spin. DFT starts from a learned potential's guess (PET-MAD or PET-OMat) where that lies near the starting structure, and from the starting structure too where the guess goes far. A few collinear magnetic orders are tried wherever a moment survives, and the relaxation keeps the starting symmetry unless such an order lowers it. All this is at 0 K, for perfectly ordered crystals, without zero-point energy, spin–orbit coupling, a Hubbard U or long-range dispersion forces. Here r²SCAN relaxes each crystal first and searches its magnetic orders. B3LYP then relaxes it again on a coarser k-mesh, and its energy is corrected to the usual mesh by the change that r²SCAN shows between the two. In HSE06, where we tested it, that leaves an error of about 2 meV per atom in an insulator, and up to 20 in a metal. Where both functionals give a crystal no moments and a gap of over 0.15 eV, and r²SCAN shows that the coarser mesh displaces its structure, that is corrected in the same way."}, "notes": ["B3LYP began from r²SCAN's result, and ran on a coarser k-mesh. Its energy is corrected to the usual mesh by the change that r²SCAN shows between the two, which in a metal leaves it uncertain by 5 to 20 meV per atom."], "values": {"volume_Å3_per_atom": 28.14, "density_g_per_cm3": 6.18, "formation_energy_eV_per_atom": -2.215, "band_gap_eV": 0.0, "magnetic_order": "none"}, "structure": {"cell": {"a": 9.236}, "sites": [["La", "12a", 0.375, 0, 0.25], ["Se", "16c", 0.072, 0.072, 0.072]], "relaxed_in": "B3LYP", "starting_structure": "a measured one from the Crystallography Open Database", "before_relaxation": {"space_group": "I-43d", "cell": {"a": 9.06}, "sites": [["La", "12a", 0.375, 0, 0.25], ["Se", "16c", 0.075, 0.075, 0.075]]}}, "measured": ["Measured at an unlisted temperature: a = 9.060 Å (Solid Compound of Transition Elements, Int. Conference Stuttgart 1979, page 114, 1973; COD 1537932). The relaxed volume is 5.9% larger. In the measured cell, the relaxed fractional coordinates put every atom within 0.05 Å of its measured place."], "notes_on_the_results": {"notes": ["Relaxed La₃Se₄: space group I-43d, 14 atoms in the primitive cell, 28.14 Å³ per atom, 6.18 g/cm³", "Neighbours: La has 8 Se (4 at 3.09 and 4 at 3.31 Å). Se has 6 La (3 at 3.09 and 3 at 3.31 Å).", "Formation energy: −2.215 eV per atom, from double hcp La (space group P6_3/mmc) and trigonal Se (space group P3_121).", "Magnetism: no moments. No lower state with moments came from a search in r²SCAN. B3LYP wasn't started with opposed spins, with which it often opens a gap in a salt whose d levels are partly filled. So such a state may lie lower.", "r²SCAN had relaxed the crystal to 26.95 Å³ per atom.", "Band gap (B3LYP): none, so it is a metal."]}, "run_times": {"this_calculation": ["r²SCAN single point, 11 runs (14 atoms): from 11 s (108 k-points, light settings) to 61 s (5×5×5 k-mesh, spin-polarised, light settings) on 4 vCPUs, summing to 5.0 min.", "r²SCAN single point, 3 runs (spin-polarised, light settings): from 30 s (14 atoms, 5×5×5 k-mesh) to 2.5 min (28 atoms, 64 k-points) on 16 vCPUs, summing to 3.6 min.", "r²SCAN relaxation (14 atoms, 5×5×5 k-mesh, 4 steps): 10 s on 16 vCPUs (AMD EPYC).", "r²SCAN+U single point, 11 runs (14 atoms): from 10 s (5×5×5 k-mesh, light settings) to 51 s (5×5×5 k-mesh, spin-polarised, light settings) on 4 vCPUs, summing to 4.7 min.", "r²SCAN+U single point, 11 runs (spin-polarised): from 16 s (14 atoms, 256 k-points) to 2.2 min (28 atoms, 64 k-points, light settings) on 16 vCPUs, summing to 8.2 min.", "B3LYP relaxation (14 atoms, 32 k-points, 5 steps): 4.3 min on 16 vCPUs (AMD EPYC).", "Together these used 5.0 vCPU-hours."]}}